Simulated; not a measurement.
{"formula": "SrRhBi3", "space_group": "Pmn2_1", "property": "optical response and colour of a metal", "method": {"name": "r²SCAN+rVV10", "program": "dft", "known_error": "In our tests on 21 metals, its reflectance near 633 nm missed the measured one by 4 percentage points in the median, but by 19 to 28 in copper, TiN and AuAl₂, and in an earlier test by 38 in VN."}, "notes": ["The spectrum is that of independent particles, without local fields or spin–orbit coupling. The free electrons' damping isn't calculated, but taken as 0.1 eV. The transitions between bands are smeared by 0.1 eV, and their lifetimes, which would smooth peaks and dips, are left out.", "A reflectance is a flat surface's at normal incidence, and the colour is that of its mirror reflection in daylight. They and ε are means over polarisations. The film is free-standing and has that mean ε, and the sunlight is AM1.5G. The sphere is far smaller than the wavelength, and a value for a range is a mean over photon energy. The dip is the lowest clear local minimum from 390 to 750 nm, and its place is only rough.", "The lowest plasmon is taken as the first energy at which ε₁ rises through zero with an ε₂ under 2, or under 5 if that zero is sharp. The strongest peak of energy loss can lie far higher. Over 8 eV ε₁ often grazes zero, so the plasmon can be many eV wide, and another zero could have counted. Its energy hasn't been tested against measurement."], "values": {"unscreened_plasma_energy_of_free_electrons_eV": 3.08, "least_unscreened_plasma_energy_over_polarisations_eV": 2.95, "polarisation_of_plasmon_and_onset": "none, as they are those of the mean ε", "lowest_plasmon_eV": 13.24, "interband_onset_eV": null, "reflectance_percent": {"450 nm": 50, "550 nm": 51, "633 nm": 52, "650 nm": 52}, "permittivity_at_633_nm": {"ε1": 2.0, "ε2": 20}, "dip_in_reflectance": {"wavelength_nm": 520, "reflectance_percent": 49}, "interband_ε2": {"0.5 eV": 54, "0.75 eV": 37, "1 eV": 28, "1.25 eV": 24, "1.5 eV": 24, "2 eV": 20, "3 eV": 15, "5 eV": 7.0}, "colour_CIELAB": {"L*": 77, "a*": 2, "b*": 0, "C*": 2}, "sunlight_absorbed_by_an_opaque_piece_percent": 44, "daylight_through_a_10_nm_film_percent": 24, "width_of_hyperbolic_range_eV": 0.0, "absorption_of_a_small_sphere_in_water_um2_per_um3": {"400 to 700 nm": 15, "700 to 1350 nm": 5.7}, "mean_interband_ε2_from_800_to_2500_nm": 31}, "structure": {"cell": {"a": 7.043, "b": 6.314, "c": 6.438}, "sites": [["Sr", "2a", 0, 0.1461, 0], ["Rh", "2a", 0, 0.5962, 0.2483], ["Bi", "2a", 0, 0.8891, 0.545], ["Bi", "4b", 0.2461, 0.3318, 0.4445]], "relaxed_in": "r²SCAN+rVV10", "starting_structure": "a calculated one from the Alexandria database"}, "ground_state": {"method": "r²SCAN+rVV10", "program": "dft", "energy_above_hull_meV_per_atom": 85, "magnetic_order": "none"}, "notes_on_the_results": {"notes": ["The free electrons' plasma energy is 3.08 eV (3.1 along a, 3.0 along b and 3.2 along c). The mean ε₁ first rises through zero at 1.11 eV, but with an ε₂ of 26 that is too damped to count as a plasmon. The lowest zero that is sharp, or has little loss, is the plasmon at 13.24 eV.", "The mean ε₂ of the transitions between bands is already over 1 at 0.3 eV, the lowest energy that is looked at, so no onset is given. A clear window, in which it stays under 1 just above the plasmon, is looked for only where the plasmon lies under 5 eV.", "At 633 nm, depending on the polarisation, it reflects 57% along a, 48% along b and 51% along c, a contrast of 9 points.", "The absorption of a small sphere of it in water has no strong, clear peak between 0.5 and 5 eV, but rises to 75 μm² per μm³ by 5 eV. The sphere's plasmon needs ε₁ near −3.5 and a small ε₂.", "From 2.01 eV to 3.03 eV, ε₁ is negative for one polarisation and positive for another, and that is the widest of several such stretches. But to count as hyperbolic it has to be larger in size than ε₂ in both, and no such range is 0.05 eV wide. Within that stretch it comes nearest at 2.76 eV, where ε is −4.3 + 16i along a, 0.01 + 15i along b and 3.2 + 15i along c."]}, "run_times": {"this_property": ["r²SCAN+rVV10 single point with independent-particle optics (10 atoms, 200 k-points, 100-point k-mesh for the optics, 172 bands, k·p interpolation between the k-points): 4.5 min on 4 vCPUs (Intel Xeon)."]}}